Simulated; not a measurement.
{"formula": "MnCo2ZnN", "space_group": "P4/mmm", "property": "magnetic ground state among collinear orders", "method": {"name": "r²SCAN", "program": "dft", "known_error": "On metals of V to Ni other than oxides and halides in our tests, it told rightly whether a magnet has a net moment or is an antiferromagnet in 82 of 96, made strong magnets' net moments 14% too large on average, and gave moments to 13 of 22 that have no magnetic order. Its competing phases and elements may have used any of our builds. Put on one zero, their energies agreed within 0.13 meV per atom in nine of ten, but about one magnetic run in fifty ended in another state."}, "notes": ["The moments are spins alone, and a site's is that within a sphere whose radius is about 0.4 of its atom's shortest bond.", "Moments that are too large can reverse the polarisation's sign, as they do in iron.", "In our tests r²SCAN made most magnetic metals' net moments too large, a few by over half. A weak moment can be several times too large, and even a large one may not be real.", "r²SCAN puts the magnetic metals Cr, Fe and Co too low in energy beside many of their compounds, so this crystal's energy above the hull may be too high."], "caution": "Some of these results are doubtful; see the notes after them.", "structure": {"cell": {"a": 3.755, "c": 3.867}, "sites": [["Mn", "1a", 0, 0, 0], ["Co", "2e", 0, 0.5, 0.5], ["Zn", "1c", 0.5, 0.5, 0], ["N", "1b", 0, 0, 0.5]], "relaxed_in": "r²SCAN", "starting_structure": "a calculated one from the Open Quantum Materials Database"}, "values": {"magnetic_order": "ferromagnetic", "kind_of_order_is_decided_in_this_method": true, "net_moment_μB_per_formula_unit": 5.88, "magnetisation_T": 1.26, "site_moments_μB": {"Mn": 2.96, "Co": 1.31, "Zn": -0.1}, "spin_polarisation_at_fermi_level_percent": -51, "list_of_orders": [{"order": "parallel spins", "energy_meV_per_magnetic_atom": 0}, {"order": "spins opposed in half of the Co–Co pairs at 2.66 Å, 1/4 of the Co–Mn pairs at 2.70 Å, half of the bridged Co–Co pairs at 3.76 Å and none of the Mn–Mn pairs at 3.87 Å", "energy_meV_per_magnetic_atom": 43}, {"order": "spins opposed in none of the Co–Co pairs at 2.66 Å, half of the Co–Mn pairs at 2.70 Å, none of the bridged Co–Co pairs at 3.76 Å and all of the Mn–Mn pairs at 3.87 Å", "energy_meV_per_magnetic_atom": 55}, {"order": "spins opposed in half of the Co–Co pairs at 2.66 Å, half of the Co–Mn pairs at 2.70 Å, all of the bridged Co–Co pairs at 3.76 Å and all of the Mn–Mn pairs at 3.87 Å", "energy_meV_per_magnetic_atom": 84}, {"order": "Co opposed to Mn (spins opposed in none of the Co–Co pairs at 2.66 Å, all of the Co–Mn pairs at 2.70 Å, none of the bridged Co–Co pairs at 3.76 Å and none of the Mn–Mn pairs at 3.87 Å)", "energy_meV_per_magnetic_atom": 101}]}, "ground_state": {"method": "r²SCAN", "program": "dft", "energy_above_hull_meV_per_atom": 87}, "notes_on_the_results": {"notes": ["By their coarse meshes of k-points, the list's energies can be several meV off.", "The polarisation is averaged over about 0.1 eV, and is negative since it favours the minority spin.", "The pairs that N bridges at over 140° are Co–N–Co at 3.76 Å (180°); and Mn–N–Mn at 3.87 Å (180°).", "This is the lowest state found from 11 collinear starts. The list's distances and energies, per Mn or Co atom, are from rougher runs with fewer k-points, on the structure relaxed from parallel spins. With the two compared states relaxed and with the full k-points, the best other state lies 32 meV per Mn or Co atom higher. The list leaves out further states, from +55 up."]}}